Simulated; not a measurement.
{"formula": "TeO3", "space_group": "Pnna", "property": "Seebeck coefficient against doping and temperature", "of": {"carriers": "holes"}, "method": {"name": "Boltzmann equation at a constant relaxation time, on HSE06's bands with spin–orbit coupling, as our own script fitted them to its levels and r²SCAN's", "program": "The DFT code and BoltzTraP2 26.3.1", "known_error": "In our only tests with gaps over 1 eV in r²SCAN, on three oxides and TiCoSb, whose gaps reach 2.2 eV, it fell short of all 14 measured coefficients, typically by a third. Our checks add no k-points between the lines that a note describes, so a value can occasionally be off by several times what they show, above all where many bands cross near an edge, as in a supercell."}, "notes": ["Each mass is that of one parabolic band with as many holes and the same conductivity or Seebeck coefficient.", "The values without an axis are for grains of all orientations side by side.", "While one sign of carrier conducts, the coefficient depends on how the relaxation time changes with energy, and not on its length. The second set of values has scattering in proportion to the density of states, which in doped crystals missed measurements by more, nearly always falling short, and sometimes had the wrong sign.", "Doping only moves the Fermi level in the static crystal's bands, which is crude at 10²¹ per cm³. Phonon drag and polarons are left out, and whether the crystal can be so doped or so heated isn't calculated.", "The remaining notes are on the crystal's structure and ground state.", "The gap in r²SCAN is typically 20 to 30% too narrow, by our tests."], "caution": "Some of these results are doubtful; see the notes after them.", "structure": {"cell": {"a": 5.141, "b": 4.819, "c": 8.363}, "sites": [["Te", "4c", 0.25, 0, 0.0925], ["O", "4d", 0.1136, 0.25, 0.25], ["O", "8e", 0.065, 0.2133, 0.9266]], "relaxed_in": "r²SCAN", "starting_structure": "a calculated one from the Alexandria database"}, "values": {"net_doping_per_cm3": [1e+18, 1e+19, 1e+20, 1e+21], "seebeck_coefficient_microvolt_per_K": {"300 K": [656, 458, 264, 105], "600 K": [751, 553, 356, 172], "900 K": [805, 607, 409, 217]}, "seebeck_coefficient_with_scattering_by_density_of_states_microvolt_per_K": {"300 K": [604, 406, 212, 58], "600 K": [688, 490, 293, 109], "900 K": [740, 542, 344, 152]}, "seebeck_coefficient_by_axis_microvolt_per_K": {"a": {"300 K": [663, 465, 271, 106], "600 K": [746, 548, 350, 160], "900 K": [799, 601, 403, 211]}, "b": {"300 K": [647, 449, 254, 100], "600 K": [755, 557, 361, 184], "900 K": [820, 622, 424, 235]}, "c": {"300 K": [657, 459, 265, 106], "600 K": [751, 553, 356, 170], "900 K": [801, 603, 405, 212]}}, "conductivity_over_relaxation_time_1e18_per_ohm_m_s": {"300 K": [0.0098, 0.098, 0.97, 8.8], "600 K": [0.0083, 0.083, 0.82, 7.5], "900 K": [0.0063, 0.063, 0.63, 5.8]}, "conductivity_over_relaxation_time_by_axis_1e18_per_ohm_m_s": {"a": {"300 K": [0.0035, 0.035, 0.35, 3.4], "600 K": [0.003, 0.03, 0.3, 2.7], "900 K": [0.0022, 0.022, 0.22, 2.0]}, "b": {"300 K": [0.0064, 0.064, 0.62, 5.1], "600 K": [0.0052, 0.052, 0.51, 4.6], "900 K": [0.0041, 0.041, 0.41, 3.8]}, "c": {"300 K": [0.02, 0.2, 2.0, 18], "600 K": [0.017, 0.17, 1.7, 15], "900 K": [0.013, 0.13, 1.3, 12]}}, "fermi_level_below_the_valence_band_top_eV": {"300 K": [-0.13, -0.07, -0.01, 0.09], "600 K": [-0.33, -0.21, -0.09, 0.06], "900 K": [-0.55, -0.37, -0.19, 0.0]}, "conductivity_mass_in_electron_masses": {"300 K": [2.9, 2.9, 2.9, 3.2], "600 K": [3.4, 3.4, 3.4, 3.8], "900 K": [4.4, 4.4, 4.5, 4.9]}, "seebeck_mass_in_electron_masses": {"300 K": [3.5, 3.5, 3.5, 3.8], "600 K": [3.7, 3.7, 3.7, 3.7], "900 K": [3.7, 3.7, 3.7, 3.7]}, "highest_power_factor_over_relaxation_time_1e10_W_per_m_K2_s": {"300 K": 9.8, "600 K": 22, "900 K": 27}, "doping_at_that_power_factor_per_cm3": {"300 K": 8e+20, "600 K": 1e+21, "900 K": 1e+21}, "seebeck_coefficient_at_that_power_factor_microvolt_per_K": {"300 K": 119, "600 K": 172, "900 K": 217}, "gap_of_these_bands_eV": 3.32}, "ground_state": {"method": "r²SCAN", "program": "dft", "energy_above_hull_meV_per_atom": 42, "magnetic_order": "none"}, "notes_on_the_results": {"notes": ["The bands are r²SCAN's, corrected by a fit to HSE06's own levels at 38 k-points. Near the edges the fit misses a point that is left out of it by about 8 meV, on average.", "The bands have a gap of 3.32 eV, against a gap of 2.21 eV in r²SCAN with spin–orbit coupling.", "Within 0.3 eV of their top, the valence bands have maxima at Γ (one valley), at Γ (one valley, 0.20 eV lower) and at the zone-boundary point k = (0, 0.5, 0) (one valley, 0.30 eV lower). Here k is in the reciprocal axes of the conventional cell. Valleys with a barrier of under 15 meV between them count as one. Where two bands cross, the interpolation can make the crossing look like a valley.", "The sums count the calculated bands' states within 1.2 eV of the band edges, with BoltzTraP2's limit on the Fermi function's argument (fd._FD_XMAX) set to 60. For the second set, our script finds the mean squared velocity at each energy in bins of 0.005 meV, on up to eight randomly shifted k-meshes.", "BoltzTraP2 interpolated the bands from 418 k-points that symmetry leaves distinct, and misses further points near the edges by about 1 meV. The crystal's lattice planes lie up to 8.4 Å apart, so each k-point near a band edge was put on a line of 16 across the zone, at right angles to those planes. As a check, the sums were repeated with lines of half as many, and with a Fourier series that is smoother from one line to the next, each time with other random shifts. That changes the given tables of Seebeck coefficients and conductivities by 1% or less, with a coefficient's size taken as at least 86 μV/K and at most 500.", "The highest power factor is sought among the dopings of 10¹⁷ to 10²¹ per cm³ that give the coefficient the carriers' own sign, and leave the Fermi level within 0.5 eV of the gap. At 600 and 900 K it is still rising at one of those limits.", "The remaining notes are on the crystal's structure and ground state.", "The crystal lies 42 meV per atom above another structure of this formula, a measured one (COD 7035629) in space group R-3c."]}, "run_times": {"this_property": ["r²SCAN+SOC single point with band energies, 5 runs (16 atoms, 48 k-points): from 10 s (bands at 9 k-points) to 26 s (bands at 78 k-points) on 16 vCPUs (AMD EPYC), summing to 82 s.", "Gaussian-process model of a hybrid's correction to the bands, 3 runs: 2 s each on 4 vCPUs (AMD EPYC), summing to 6 s.", "HSE06+SOC single point with band energies, 2 runs (16 atoms, 18 k-points, light settings): 71 s (bands at 12 k-points) and 75 s (bands at 18 k-points) on 16 vCPUs (AMD EPYC).", "r²SCAN+SOC single point with band energies, 3 runs (16 atoms, 48 k-points): from 53 s (bands at 97 k-points) to 75 s (bands at 96 k-points) on 16 vCPUs (Intel Xeon), summing to 3.1 min.", "BoltzTraP2, band interpolation and Boltzmann transport, 3 runs (16 atoms, 16 bands): from 17 s (267 irreducible k-points) to 26 s (418 irreducible k-points) on 4 vCPUs (AMD EPYC), summing to 66 s.", "BoltzTraP2, band interpolation and search for valleys (16 atoms, 16 bands, 134 irreducible k-points): 3 s on 4 vCPUs (AMD EPYC).", "Together these used 1.9 vCPU-hours."]}}